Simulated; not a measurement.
{"formula": "LiSnBr3", "space_group": "Cmc2_1", "property": "spin–orbit splittings at the band edges", "method": {"name": "r²SCAN with spin–orbit coupling", "program": "dft", "known_error": "In our tests on 11 semiconductors with no atom heavier than tellurium, r²SCAN's split-off energies were typically 5% under the measured ones (in Carrier and Wei, arXiv:cond-mat/0403409), while its gaps are usually too narrow, and its spin splittings have had only one test against measurement (Sakano et al., arXiv:1205.3005)."}, "notes": ["The bands, and so the gap, were made self-consistent with spin–orbit coupling, with no atom moved.", "Coordinates of k are in the reciprocal axes of the conventional cell.", "The remaining notes are on the crystal's structure and ground state.", "The gap of a halide in r²SCAN+rVV10 is typically 25 to 35% too narrow, by our tests.", "With spin–orbit coupling a gap in r²SCAN+rVV10 is usually too narrow, so it needn't be nearer the real one than the gap without."], "structure": {"cell": {"a": 4.303, "b": 21.934, "c": 6.622}, "sites": [["Li", "4a", 0, 0.0969, 0], ["Sn", "4a", 0, 0.3447, 0.0749], ["Br", "4a", 0, 0.0866, 0.3726], ["Br", "4a", 0, 0.2042, 0.8498], ["Br", "4a", 0, 0.4406, 0.3407]], "relaxed_in": "r²SCAN+rVV10", "starting_structure": "a calculated one from the Alexandria database"}, "values": {"r²SCAN_gap_without_the_coupling_eV": 3.11, "r²SCAN_gap_with_the_coupling_eV": 2.97, "valence_top_at": "near k = (0.17, 0, 0)", "conduction_bottom_at": "near k = (0, 0.5, 0)", "valence_spin_splitting_meV": 31, "conduction_spin_splitting_meV": 110, "conduction_spin_splitting_coefficient_α_eV_Å": 0.94}, "ground_state": {"method": "r²SCAN+rVV10", "program": "dft", "energy_above_hull_meV_per_atom": 44, "magnetic_order": "none"}, "notes_on_the_results": {"notes": ["Without the coupling, neither edge is a threefold level that lies clear of the other bands, so no split-off energy is given.", "Spins at the valence edge: the band's two branches lie 31 meV apart, with their spins along [0 1 0]. The edge is a valley away from the k-points at which time reversal makes them meet, so it has no linear coefficient. Of such points the band comes nearest to the edge at Γ, 60 meV lower, near which its branches part by 2αk, with α of 0.41 eV Å along [0 1 0], 0.06 along [1 0 0], and next to nothing at right angles to both.", "Spins at the conduction edge: the band's two branches lie 109 meV apart. The edge lies 0.143 Å⁻¹ from Γ, where time reversal makes them meet, and 82 meV lower than the band there. Near Γ they part by 2αk, with a linear coefficient α of 0.94 eV Å along [0 1 0] and next to nothing across it. The spins keep mostly to one axis, along [1 0 0]. Their component along it makes up 100% of their squared length, with each direction of k weighted by its splitting squared. Rashba's pattern makes up 46% of the spins' squared length, with the same weights.", "The remaining notes are on the crystal's structure and ground state.", "Another structure of this formula, one built by analogy in space group R3c, lies 18 meV per atom below the crystal."]}, "run_times": {"this_property": ["r²SCAN single point, 2 runs (10 atoms): 12 s (36 k-points) and 21 s (120 k-points) on 4 vCPUs (Intel Xeon).", "r²SCAN single point with band energies, 3 runs (10 atoms, 36 k-points): from 12 s (bands at 11 k-points) to 21 s (bands at 43 k-points) on 4 vCPUs (Intel Xeon), summing to 51 s.", "r²SCAN+SOC single point with band energies (10 atoms, 36 k-points, with a search for the band edges over many further k-points): 59 s on 16 vCPUs (Intel Xeon).", "Together these used 21 vCPU-minutes."]}}